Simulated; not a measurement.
{"material": "Ir(111) on Si₂N₂O(010) (sinoite structure)", "family": "metal films on covalent crystals", "design": {"metal": "Ir(111)", "substrate": "Si2N2O(010)"}, "interface": "Ir(111) on Si₂N₂O(010) (sinoite structure)", "metal_structure": "fcc", "model": "A clean film on a clean face, at 0 K. It is strained to a common cell with at least six of its atoms to a layer, and never to a smaller one or a multiple of that, even where the two lattices match, so it usually meets the face at many different sites. The work of adhesion is the work to part them, or twice the metal's surface energy if that is less. The contact angle follows from it by the Young–Dupré equation.", "method": "r²SCAN+rVV10 with PAW at 450 eV, in the DFT code. The learned potential PET-MAD searched for the face's reconstruction and the film's placing, and DFT relaxed the lowest that it found, with the ceramic's lower half held and the film's outer layers rigid. There is no dipole correction. Each material's crystal and surface energy, and an insulator's band edges, were calculated once beforehand, and aren't among this design's timed runs.", "check_against_measurements": {"summary": "This method failed its check. The work of adhesion was compared with published wetting, mostly read at second hand. Nearly all is of liquid drops, whose works were divided by 0.78, the median ratio of the liquids' measured tensions to the calculated surface energies. On 27 pairs, changes were 0.65 J/m² off, where 0.45 was allowed and predicting none gives 0.61, and the values were 0.7 J/m² too high on average, perhaps because the measured faces were oxidised. Changes of metal on one crystal were 0.44 off, against 0.70, and changes of crystal 0.92, against 0.36. The angle was not scored, and the height and the barrier are unchecked. Only six of the listed crystals were compared, and no film of Sb, Bi or a compound.", "properties": {}}, "work_of_adhesion_J_per_m2": 2.36, "work_to_part_J_per_m2": 2.36, "work_to_part_before_sides_relax_J_per_m2": 3.87, "work_to_part_by_PET_MAD_J_per_m2": 1.84, "given_back_as_sides_relax_J_per_m2": {"film": 0.15, "ceramic": 1.37}, "contact_angle_degrees": 101, "metal_surface_energy_J_per_m2": 2.91, "ceramic_surface_energy_mean_of_both_faces_J_per_m2": 2.42, "first_layer_above_highest_ceramic_atom_angstrom": 1.78, "first_layer_to_nearest_ceramic_atom": {"Ir–N": {"least_angstrom": 2.02, "mean_angstrom": 2.75, "film_atoms": 13, "film_atoms_near_the_least": 5, "near_means_within_angstrom": 0.35}, "Ir–Si": {"least_angstrom": 2.32, "mean_angstrom": 2.86, "film_atoms": 13, "film_atoms_near_the_least": 5, "near_means_within_angstrom": 0.35}, "Ir–O": {"least_angstrom": 2.84, "mean_angstrom": 3.38, "film_atoms": 13, "film_atoms_near_the_least": 3, "near_means_within_angstrom": 0.35}}, "in_the_top_angstrom_of_a_cell_of_the_bare_face": "2 N, 2 O and 2 Si", "area_angstrom2": 85.9, "film_principal_strains": [0.0473, -0.0088], "angle_as_laid_between_film_shortest_in_plane_bond_and_face_shortest_repeat_degrees": 14.7, "k_mesh": [3, 3, 1], "electron_barrier_with_HSE06_edges_eV": 4.53, "ceramic_HSE06_gap_on_its_mesh_eV": 6.68, "barrier_range_over_the_middle_atoms_eV": 0.43, "barrier_definition": "The bulk's HSE06 conduction edge, lined up on the electrostatic potential at the slab's middle atoms, less the slab's r²SCAN+rVV10 Fermi level. The range is the span of those atoms' line-ups. That span is between single sites of a thin, relaxed slab, and isn't the mean's error. In 173 test designs the innermost atoms alone moved the mean by at most about 0.25 eV.", "bulk_HSE06_and_r2SCAN_edges_seconds_on_16_CPUs": 11, "crystals": ["Si₂N₂O is indexed in Cmc21, with a = 8.867 Å, b = 5.481 Å, c = 4.845 Å, as DFT relaxed it. It started from the Crystallography Open Database's entry 2000185, which PET-MAD relaxed first."], "structure_relaxed_by_PET_MAD": {"cell_angstrom": [[0.0, -9.69, 0.0], [8.867, -4.845, 0.0], [0.0, 0.0, 26.429]], "elements": ["N", "N", "N", "N", "Si", "Si", "Si", "Si", "O", "O", "O", "O", "Si", "Si", "Si", "Si", "N", "N", "N", "N", "N", "N", "N", "N", "Si", "Si", "Si", "Si", "O", "O", "O", "O", "Si", "Si", "Si", "Si", "N", "N", "N", "N", "N", "N", "N", "N", "Si", "Si", "Si", "Si", "O", "O", "O", "O", "Si", "Si", "Si", "Si", "N", "N", "N", "N", "Ir", "Ir", "Ir", "Ir", "Ir", "Ir", "Ir", "Ir", "Ir", "Ir", "Ir", "Ir", "Ir", "Ir", "Ir", "Ir", "Ir", "Ir", "Ir", "Ir", "Ir", "Ir", "Ir", "Ir", "Ir", "Ir", "Ir", "Ir", "Ir", "Ir", "Ir", "Ir", "Ir", "Ir", "Ir", "Ir", "Ir", "Ir", "Ir", "Ir", "Ir", "Ir", "Ir", "Ir", "Ir", "Ir", "Ir", "Ir", "Ir", "Ir", "Ir", "Ir"], "positions_angstrom": [[2.544, -5.568, 5.5], [2.544, -10.413, 5.5], [6.322, -5.568, 5.5], [6.322, -10.413, 5.5], [2.965, -7.06, 5.893], [2.965, -2.215, 5.893], [5.901, -7.06, 5.892], [5.901, -11.905, 5.892], [4.433, -7.669, 5.568], [4.433, -2.824, 5.568], [8.867, -4.967, 6.425], [8.867, -9.812, 6.425], [1.602, -9.708, 6.689], [1.602, -4.863, 6.689], [7.265, -9.708, 6.689], [7.265, -4.863, 6.689], [2.018, -8.028, 6.904], [2.018, -3.183, 6.904], [6.849, -8.028, 6.904], [6.849, -12.873, 6.904], [6.95, -5.59, 8.267], [6.95, -10.435, 8.267], [1.917, -5.59, 8.267], [1.917, -10.435, 8.267], [7.304, -7.266, 8.415], [7.304, -12.11, 8.415], [1.562, -7.265, 8.415], [1.562, -2.42, 8.415], [0.0, -2.687, 8.77], [0.0, -7.532, 8.77], [4.407, -5.12, 9.211], [4.452, -9.904, 9.052], [6.006, -9.678, 9.488], [5.992, -4.833, 9.499], [2.895, -9.691, 9.467], [2.821, -4.877, 9.544], [6.343, -7.994, 9.646], [6.37, -12.855, 9.627], [2.465, -8.035, 9.646], [2.508, -3.192, 9.669], [2.366, -5.606, 11.062], [2.676, -10.507, 10.967], [6.327, -5.545, 11.032], [6.347, -10.427, 11.008], [2.718, -7.293, 11.196], [3.021, -2.472, 11.16], [5.886, -7.192, 11.124], [6.144, -12.121, 11.18], [4.316, -7.44, 11.424], [4.576, -2.764, 11.518], [8.946, -5.264, 11.418], [8.777, -9.479, 11.532], [1.554, -9.877, 12.104], [1.37, -4.782, 12.252], [7.267, -9.526, 12.175], [7.512, -4.877, 12.12], [1.824, -8.204, 12.316], [2.157, -3.183, 12.515], [6.705, -7.926, 12.395], [7.209, -12.877, 12.281], [3.54, -16.339, 14.431], [4.201, -19.01, 14.411], [4.853, -11.887, 14.421], [6.915, -19.76, 14.414], [5.495, -14.514, 14.421], [7.499, -12.62, 14.307], [0.853, -15.558, 14.322], [6.206, -17.165, 14.321], [8.153, -15.275, 14.317], [1.549, -8.468, 14.329], [8.856, -17.839, 14.473], [2.028, -11.191, 14.051], [2.935, -13.728, 14.331], [1.914, -16.738, 16.565], [2.542, -9.68, 16.484], [3.278, -12.252, 16.576], [5.297, -10.411, 16.581], [3.93, -14.853, 16.557], [6.058, -13.009, 16.564], [8.081, -20.863, 16.546], [4.669, -17.48, 16.558], [6.69, -15.632, 16.545], [8.763, -13.745, 16.471], [7.355, -18.246, 16.583], [0.555, -11.513, 16.576], [1.238, -14.126, 16.555], [0.342, -7.409, 18.715], [1.024, -10.017, 18.715], [1.706, -12.626, 18.715], [3.752, -10.763, 18.715], [2.388, -15.235, 18.715], [4.434, -13.372, 18.715], [6.48, -11.508, 18.715], [3.07, -17.844, 18.715], [5.116, -15.98, 18.715], [7.162, -14.117, 18.715], [5.798, -18.589, 18.715], [7.844, -16.726, 18.715], [8.526, -19.335, 18.715], [3.524, -16.353, 20.929], [4.206, -18.962, 20.929], [4.889, -11.881, 20.929], [6.935, -19.707, 20.929], [5.571, -14.49, 20.929], [7.617, -12.626, 20.929], [0.796, -15.608, 20.929], [6.253, -17.098, 20.929], [8.299, -15.235, 20.929], [1.478, -8.527, 20.929], [8.981, -17.844, 20.929], [2.16, -11.135, 20.929], [2.842, -13.744, 20.929]]}, "structure_relaxed_by_DFT": {"cell_angstrom": [[0.0, -9.69, 0.0], [8.867, -4.845, 0.0], [0.0, 0.0, 26.429]], "elements": ["N", "N", "N", "N", "Si", "Si", "Si", "Si", "O", "O", "O", "O", "Si", "Si", "Si", "Si", "N", "N", "N", "N", "N", "N", "N", "N", "Si", "Si", "Si", "Si", "O", "O", "O", "O", "Si", "Si", "Si", "Si", "N", "N", "N", "N", "N", "N", "N", "N", "Si", "Si", "Si", "Si", "O", "O", "O", "O", "Si", "Si", "Si", "Si", "N", "N", "N", "N", "Ir", "Ir", "Ir", "Ir", "Ir", "Ir", "Ir", "Ir", "Ir", "Ir", "Ir", "Ir", "Ir", "Ir", "Ir", "Ir", "Ir", "Ir", "Ir", "Ir", "Ir", "Ir", "Ir", "Ir", "Ir", "Ir", "Ir", "Ir", "Ir", "Ir", "Ir", "Ir", "Ir", "Ir", "Ir", "Ir", "Ir", "Ir", "Ir", "Ir", "Ir", "Ir", "Ir", "Ir", "Ir", "Ir", "Ir", "Ir", "Ir", "Ir", "Ir", "Ir"], "positions_angstrom": [[2.544, -5.568, 5.5], [2.544, -10.413, 5.5], [6.322, -5.568, 5.5], [6.322, -10.413, 5.5], [2.965, -7.06, 5.893], [2.965, -2.215, 5.893], [5.901, -7.06, 5.892], [5.901, -11.905, 5.892], [4.433, -7.669, 5.568], [4.433, -2.824, 5.568], [8.867, -4.967, 6.425], [8.867, -9.812, 6.425], [1.602, -9.708, 6.689], [1.602, -4.863, 6.689], [7.265, -9.708, 6.689], [7.265, -4.863, 6.689], [2.018, -8.028, 6.904], [2.018, -3.183, 6.904], [6.849, -8.028, 6.904], [6.849, -12.873, 6.904], [6.95, -5.59, 8.267], [6.95, -10.435, 8.267], [1.917, -5.59, 8.267], [1.917, -10.435, 8.267], [7.304, -7.266, 8.415], [7.304, -12.11, 8.415], [1.562, -7.265, 8.415], [1.562, -2.42, 8.415], [0.0, -2.687, 8.77], [0.0, -7.532, 8.77], [4.405, -5.14, 9.204], [4.45, -9.908, 9.034], [5.998, -9.68, 9.471], [5.986, -4.834, 9.485], [2.898, -9.696, 9.458], [2.824, -4.879, 9.53], [6.324, -7.991, 9.637], [6.35, -12.852, 9.619], [2.473, -8.036, 9.642], [2.527, -3.189, 9.667], [2.363, -5.607, 11.051], [2.699, -10.506, 10.97], [6.311, -5.544, 11.024], [6.336, -10.426, 10.996], [2.713, -7.29, 11.181], [3.035, -2.471, 11.157], [5.865, -7.186, 11.105], [6.141, -12.117, 11.167], [4.305, -7.449, 11.453], [4.584, -2.768, 11.571], [8.959, -5.268, 11.347], [8.775, -9.421, 11.443], [1.546, -9.89, 12.082], [1.344, -4.775, 12.205], [7.282, -9.519, 12.132], [7.531, -4.892, 12.08], [1.803, -8.209, 12.287], [2.156, -3.183, 12.513], [6.709, -7.915, 12.365], [7.228, -12.886, 12.245], [3.526, -16.343, 14.357], [4.201, -19.008, 14.339], [4.874, -11.881, 14.335], [6.923, -19.765, 14.361], [5.494, -14.518, 14.347], [7.526, -12.628, 14.246], [0.839, -15.557, 14.263], [6.232, -17.167, 14.276], [8.154, -15.268, 14.288], [1.516, -8.46, 14.275], [8.844, -17.825, 14.372], [2.037, -11.185, 14.076], [2.925, -13.734, 14.286], [1.926, -16.736, 16.484], [2.551, -9.687, 16.394], [3.292, -12.255, 16.49], [5.296, -10.399, 16.488], [3.94, -14.858, 16.476], [6.065, -12.994, 16.468], [8.099, -20.858, 16.458], [4.666, -17.472, 16.462], [6.676, -15.619, 16.472], [8.772, -13.737, 16.418], [7.387, -18.232, 16.509], [0.543, -11.519, 16.483], [1.229, -14.111, 16.478], [0.351, -7.4, 18.625], [1.033, -10.009, 18.625], [1.716, -12.618, 18.625], [3.762, -10.755, 18.625], [2.398, -15.227, 18.625], [4.444, -13.364, 18.625], [6.49, -11.5, 18.625], [3.08, -17.836, 18.625], [5.126, -15.972, 18.625], [7.172, -14.109, 18.625], [5.808, -18.581, 18.625], [7.854, -16.718, 18.625], [8.536, -19.326, 18.625], [3.534, -16.345, 20.838], [4.216, -18.954, 20.838], [4.898, -11.873, 20.838], [6.945, -19.699, 20.838], [5.58, -14.482, 20.838], [7.627, -12.618, 20.838], [0.806, -15.6, 20.838], [6.263, -17.09, 20.838], [8.309, -15.227, 20.838], [1.488, -8.518, 20.838], [8.991, -17.836, 20.838], [2.17, -11.127, 20.838], [2.852, -13.736, 20.838]]}, "run_times": ["search of a film's placings with PET-MAD (112 atoms): 58 s on 16 vCPUs (Intel Xeon).", "r²SCAN+rVV10 relaxation of a slab, 5 runs (52 to 112 atoms): 72 to 539 s each on 16 vCPUs (AMD EPYC, Intel Xeon).", "r²SCAN+rVV10 levels of a slab (112 atoms): 59 s on 16 vCPUs (AMD EPYC)."]}